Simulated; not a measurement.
{"property": "adsorption energy", "adsorbate": "N2O", "adsorbate_name": "nitrous oxide", "adsorbate_formula": "N2O", "surface": "bare amorphous InGaZnO₄", "series": ["Adsorption of oxidants on bare amorphous InGaZnO₄, changing the oxidant"], "definition": "The energy of the slab with one adsorbate, less those of the relaxed clean slab and the free adsorbate, so that a negative one means binding. It has no zero-point, thermal or spin–orbit term.", "method": "Plane-wave PAW DFT in our DFT code, with a dipole correction and Gaussian smearing of 0.01 eV, extrapolated to none. r²SCAN+rVV10 relaxed the slabs at a cutoff of 570 eV with the Γ point. rev-vdW-DF2, RPBE-D3, HSE06-D3 and ωB97M-V are self-consistent single points on those structures, at 510 eV (570 for ωB97M-V). D3 is the dftd3 library's, with zero damping for RPBE and Becke–Johnson damping for HSE06. VASP 6.6.1 repeated the main single points at 600 eV, from two starts of the spins and with a free moment. The free adsorbate is in a box, at Γ. Our DFT code's cutoffs are the middle of a smooth edge, and its single points have its search for lower electronic states. The slab's runs have no spin, and that with the adsorbate was tested for a magnetic state.", "slab": "The slab was cut from a glass that the learned potential PET-MAD-S 1.6 quenched from the melt, and that r²SCAN+rVV10 relaxed to zero stress. Its lower part is held, and carries three split water molecules. That potential placed the water, and annealed the slab, and r²SCAN+rVV10 then chose among several forms. Its cell has 51 O, 12 Zn, 12 In, 12 Ga and 6 H, and one adsorbate on one side, which is 0.86 per nm².", "search": "The learned potential PET-MAD with D3 proposed poses from 80 starts and 24 further moves. DFT took a few steps in 10 trials, and went on to relax 4. The search was for the whole molecule, and didn't look for its reactions, whose products may lie much lower. Starts were put in contact, so a barrier may lie between the gas and a structure here.", "known_errors": "Against 25 measured energies of small molecules on bare MgO, TiO₂ and ZnO, r²SCAN+rVV10 passed our check. It missed them by 0.12 eV on average (20% of their mean), always binding too strongly, and changes between like cases by 0.08 eV (23%). The other methods' errors in the energies were 9% in rev-vdW-DF2, 17% in RPBE-D3, 24% in HSE06-D3 and 19% in ωB97M-V. None of those faces was a glass, so this case counts as unchecked. In 76 adsorptions of molecules on silicon and, less often, its oxide and nitride, mostly weak ones, the mean differences from our values corrected to CCSD(T) were 8% (0.05 eV) for r²SCAN+rVV10, 10% for rev-vdW-DF2, 12% for ωB97M-V, 15% for RPBE-D3 and 17% for HSE06-D3. In 70 random cases, two searches that were at least as thorough as this one differed by over 0.05 eV in five (by up to 1.2 eV, or about 50%), and in a sixth only one of them found a minimum with the molecule whole. So a lower structure is missed in a few per cent or more. In 25 cases, 1.3 to 2 times the area moved the energy by 0.02 eV on average (1%), and 0.19 at most. In 27 cases on nine crystalline faces, a slab half as thick again moved it by 0.01 eV on average (1%) and 0.08 at most, but on rutile TiO₂(110) the thickness moved it by up to 0.3 eV (12%). ", "notes": ["This is one patch of 1.2 nm² of one glass, whose sites differ from each other and from other patches'."], "adsorption_energy_eV": {"r²SCAN+rVV10": -0.63, "rev-vdW-DF2": -0.48, "RPBE-D3": -0.43, "HSE06-D3": -0.54, "ωB97M-V": -0.54, "r²SCAN+rVV10 in VASP": -0.62}, "agreement": "The 5 functionals agree on the sign. They span 0.20 eV, or 32% of r²SCAN+rVV10's value.", "log10_of_the_desorption_rate_per_s": {"about": "Only an estimate, which takes the binding energy for the barrier. Its prefactor of 1e16 per second is assumed, and could be off by two or three powers of ten. Each 0.1 eV of error in the energy is about another, and r²SCAN+rVV10 mostly binds too strongly, so the true rate is probably higher, and may lie outside the range. A reaction may come first.", "150 °C": {"r²SCAN+rVV10": 8, "range_over_the_functionals": [8, 11]}, "300 °C": {"r²SCAN+rVV10": 10, "range_over_the_functionals": [10, 12]}}, "in_r²SCAN+rVV10": {"geometry": {"about": "A bond here is a distance within 0.4 Å of the sum of two covalent radii, or 0.3 Å with H.", "binding": "1 of its N is bonded to 1 Zn of the surface.", "bonds_to_the_surface": {"adsorbate N (which had bonds to 1 N) to surface Zn (which had bonds to 3 O)": {"ang": [2.17], "bond_index_ICOBI": [0.13]}}, "height_of_its_lowest_N_over_the_outermost_O_ang": 0.31, "its_most_changed_bonds_free_and_adsorbed_ang": {"N–O": [[1.179, 1.161]], "N–N": [[1.126, 1.129]]}, "largest_move_in_the_slab_but_for_H_ang": {"Zn": 0.2}, "shortest_distance_to_its_periodic_images_ang": 9.95}, "parts_of_the_energy_eV": {"straining_the_slab": 0.09, "straining_the_adsorbate": 0.02, "joining_the_two_in_those_shapes": -0.74}, "rVV10's_term_within_the_whole_eV": -0.13, "bader_charges_e": {"net_on_the_adsorbate's_atoms": 0.03, "at_its_closest_bonds_before_and_after": {"adsorbate N (which had bonds to 1 N)": [0.19, 0.04], "surface Zn (which had bonds to 3 O)": [1.28, 1.33]}}, "dipole_of_the_free_adsorbate_debye": 0.12, "shift_of_the_vacuum_level_on_adsorption_eV": -0.52, "vibrations": {"about": "Harmonic and unscaled. The slab is fixed but for atoms bonded to the adsorbate (unless 6.5 or more times as heavy as their partner), so some modes are partly the slab's. The zero-point change is with all of it fixed. The adsorbed list has only modes with over 12% of their kinetic energy on the adsorbate. Modes against the surface are rough, and those under 100 cm⁻¹ aren't listed.", "free_per_cm": [2343, 1338, 617, 616], "adsorbed_per_cm": [2382, 1396, 618, 590, 179, 131, 109], "change_of_zero_point_energy_on_adsorption_eV": 0.03}, "other_relaxed_structures": [{"binding": "Its O is bonded to 1 Zn of the surface.", "closest_bonds": ["adsorbate O (which had bonds to 1 N) to surface Zn (which had bonds to 3 O), 2.23 Å"], "energy_from_the_same_zero_eV": -0.55}, {"binding": "No atom of it is within bonding distance of the surface, and it has no ordinary hydrogen bond.", "energy_from_the_same_zero_eV": -0.54}], "structure": {"about": "In Å, from the slab's nearest atom, with z along the outward normal.", "cell_ang": [[10.829, 0.0, 0.0], [0.318, 10.751, 0.0], [0.0, 0.0, 28.0]], "adsorbate": ["N 0.16 -0.65 2.06", "N -0.39 -1.07 2.96", "O -0.92 -1.48 3.90"], "nearest_atoms_of_the_slab": ["Zn 0.00 0.00 0.00", "O -1.91 -2.95 1.39", "O 1.32 -1.27 -0.76", "O -1.88 -0.23 -0.39", "O 0.34 1.84 -0.23", "Ga -2.32 -1.97 -0.10", "Zn 2.28 -2.81 0.19", "O 1.08 -4.00 0.89", "Ga -0.77 -4.05 0.48", "O -1.01 -3.05 -1.06"]}}, "orbital_levels_from_the_vacuum_eV": {"about": "A thin slab's edges differ from a thick crystal's, and may be those of either face. An empty level within 1.2 eV of the vacuum is left out.", "r²SCAN+rVV10": {"clean_slab_over_the_whole_zone": {"highest_filled": -7.22, "lowest_empty": -5.28}, "free_adsorbate": {"highest_filled": -8.64, "lowest_empty": -1.22}, "with_the_adsorbate_on_the_mesh": {"highest_filled": -6.78, "lowest_empty": -4.75, "shares_of_those_on_the_adsorbate": [0.0, 0.0]}}, "HSE06": {"clean_slab_over_the_whole_zone": {"highest_filled": -8.01, "lowest_empty": -4.99}, "free_adsorbate": {"highest_filled": -9.42}, "with_the_adsorbate_on_the_mesh": {"highest_filled": -7.59, "lowest_empty": -4.47, "shares_of_those_on_the_adsorbate": [0.0, 0.0]}}}, "runs_below": "They are those on the slab with its adsorbate, and any that ran out of memory. The references' had like inputs, and are left out with their warnings. The first steps were stopped after six on purpose, which our DFT code can call a failure.", "run_times": ["search for poses with the learned potential PET-MAD-S 1.6.0 and D3 (96 atoms): 979 s on 16 vCPUs (AMD EPYC).", "r²SCAN+rVV10 first steps from several poses in our DFT code, 3 runs (96 atoms): 152 to 309 s each on 8 vCPUs (AMD EPYC).", "r²SCAN+rVV10 relaxation in our DFT code, 3 runs (96 atoms): 42 to 108 s each on 8 vCPUs (AMD EPYC).", "r²SCAN+rVV10 forces at displaced structures, for vibrations, in our DFT code (96 atoms): 636 s on 8 vCPUs (AMD EPYC).", "r²SCAN+rVV10 single point in our DFT code, 3 runs (96 atoms): 99 to 192 s each on 8 vCPUs (AMD EPYC).", "rev-vdW-DF2 and RPBE single points in our DFT code (96 atoms): 52 s on 8 vCPUs (AMD EPYC).", "HSE06 single point in our DFT code (96 atoms): 13 s on one H200.", "ωB97M-V single point in our DFT code (96 atoms): 17 s on one H200."]}